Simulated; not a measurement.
{"property": "capture of carriers at a defect's level", "host": "β-Si₃N₄", "formula": "Si3N4", "space_group": "P6_3/m", "defect": "Sb on a site of N", "symbol": "Sb_N", "level": "(0/-1)", "lies_on": "site 2 of N's 2 kinds (3 Si at a mean 1.74 Å in the crystal)", "series": ["Capture at the levels of Sb_N in β-Si₃N₄", "Capture at the (0/-1) level of Sb_N in β-Si₃N₄, alone and with a neighbouring defect", "Capture at the (0/-1) level of defects on a site of N in β-Si₃N₄", "Capture at the (0/-1) level of Sb on an anion's site, in several hosts"], "method": "Every value is calculated by DFT, and not measured, in our plane-wave PAW DFT code. Each is under its method's name: the screened hybrid HSE06; DD-r²SCAN, which is r²SCAN with a share of 1/ε∞ = 0.248 of unscreened exact exchange; the middle-range hybrid HISS; or plain r²SCAN, whose gap is too narrow. The cell has 168 sites, on r²SCAN's lattice, with one mean-value k-point and smooth cutoffs centred on 480 eV (HSE06 and HISS) and 510 eV (DD-r²SCAN and r²SCAN). Each charge's start came from a search of many sites, shapes and spins in r²SCAN and HSE06. HSE06 relaxed those starts. To find two states that a downhill path joins, one charge's structure is then given the other charge and relaxed. Each method relaxed both states at those spins, and followed each along the line through the minima, with closed shells kept unpolarised. Lower electronic states were searched for at both minima's structures, and not at the other points. The points take a looser SCF tolerance than the default, which moved a test's energy by under 0.2 meV. Where the carrier leaves its orbital on the defect, the difference of the two curves is extended as a straight line. Levels have Kumagai and Oba's correction (Phys. Rev. B 89, 195205), and count from that method's own band edges. The ions beyond the cell are added, as a second vibration that a point charge displaces, to the relaxation energies, Huang–Rhys factors, light, barriers and cross-sections. Cross-sections follow Alkauskas, Yan and Van de Walle (Phys. Rev. B 90, 075202), on each method's anharmonic curves. All take HSE06's electron–phonon coupling with the bands within 26 meV of the edge, uncorrected for the cell's charge, and a point charge's Sommerfeld factor at HSE06's harmonic mean mass. That analysis is by our own code. There is no spin–orbit coupling, dispersion term, vibrational entropy or narrowing of the gap by vibrations.", "lab_check": {"result": "This kind missed most of the marks that were set before it was compared with measurements. Only its levels passed. The figures are HSE06's, mostly for Si, Ge and GaN, and no gate oxide or silicon nitride was checked.", "levels": "Passed in HSE06 and DD-r²SCAN, and missed in the other two. 55 of 57 were found, and missed by 0.13 eV on average (10% of the gap), and by up to 0.67. DD-r²SCAN's missed by 0.13, HISS's by 0.18 and r²SCAN's by 0.28. Differences within a host missed by 0.14 eV, which is 90% of their mean size, though those over 0.2 eV had the right sign in 93% of pairs. The only three in oxides (Ga₂O₃ and ZnO) were all about 0.4 eV too shallow (34 to 71% of their depth). HSE06's gaps of GaN and AlN are 8% too narrow, and the other hybrids' 5 to 16% too wide. Oxides' gaps may be further off.", "relaxation_energies": "Missed. 20 were too large by 0.17 eV on average (53% of the measured mean), as an offset and not a factor, and the other hybrids' were larger still. In GaN about 0.07 eV of that comes from how the measured ones are defined. Changes within a host were good to 28%, and those over 0.1 eV had the right sign in 96% of pairs. Ten phonon energies were 37% too low, largely as they leave out the ions beyond the cell.", "light": "Missed. All 16 energies were too low, by 0.45 eV on average (17%; DD-r²SCAN's missed by 12% and HISS's by 11%) and by up to 1.3 in ZnO, though changes over 0.2 eV within a host all had the right sign. Ten widths in GaN were within 11% on average, but their order was unreliable.", "cross_sections": "Missed badly. 30 of 44 got a value. The 16 that release under three times their relaxation energy were off by a median factor of 10, and by up to 10⁵. The other 14 were off by a median factor of about 6,000, and by up to 10¹⁰ or more, nearly all too low, as were all 7 at attractive centres.", "barriers": "Missed. The cross-sections' own had a value for only 11, which missed by 0.02 eV on average, or as much as their size. Of the 16 classical barriers on the curves, 8 were under 0.1 eV, and the rest were 0.12 to 2.3 eV. So a high barrier or a small cross-section here doesn't show that the real capture is slow."}, "known_error": "A random sample, of 69 levels of 25 defects, was repeated in HSE06 in a cell about twice as large, at one k-point. In gaps over 2 eV the levels moved by 0.3% of the gap on average, the relaxation energies by 1.5% of their mean and the barriers by 5% of theirs. In narrower gaps those were 1.3%, 7% and 27%, the last mostly in a few cases. Cross-sections typically moved under twofold, but at worst by over 10⁵ (in Ge). By the later, fuller set of those repeats, about one in nine distances between the minima, and one in seven Huang–Rhys factors, moved by 10% or more. Searching 26 crossings in all coordinates changed their barriers by about 20% of their mean, and lowered 5 by over 0.1 eV. In a small cell, VASP's HSE06 repeated 172 sums of the two relaxation energies to 0.3% of their mean in the wider gaps, and to 0.5% in the narrower. In one more it ended in another electronic state, and was 55% higher. A barrier that rests on an extended curve is rough. Searching 47 defects again, with three times the random moves, found a state that was over 0.1 eV lower at 5 of their 154 stable charges (3%), all in oxides.", "definitions": "Q is the mass-weighted distance along the straight line from the higher charge's minimum (x = 0) to the lower's (x = 1). A charge's relaxation energy is its energy at the other's structure above its own minimum. Its phonon energy is from the cell's curvature along Q about that minimum, and its Huang–Rhys factor counts the phonons in its relaxation. A barrier on the curves is the least classical energy at which the two states meet, with the carrier at its band's edge. Tunnelling or a crossing off the line can make a real activation energy far lower, and a repulsive centre's field adds to it. Marcus's is (released − λ)²/4λ, for the mean relaxation energy λ, where the two are within twofold. A capture is inverted if it releases more than the final charge's relaxation energy. Light's energies are vertical ones, between the level and that band's edge. They're given where they lie in the gap and both charges keep the carrier on the defect, and don't show that it glows. A width is at half height, for a Gaussian. It takes one vibration along the line for all those in the cell, and so is narrower than they would give wherever soft and stiff ones both take part. A cross-section is for direct capture by many phonons alone, into one final structure, and is the coefficient over √(3kT/m), with the density-of-states mass. It leaves out capture through excited or hydrogen-like states, other vibrations, Auger capture and light, so a real one can be far larger. The carrier is taken to be in its band, though many oxides trap holes by themselves. A host's atom between the sites, with an empty site beside it, has sometimes just swung aside by about 1 Å, with its bonds whole. A small v is a vacancy.", "notes_with_values_in_HSE06_unless_they_name_another_method": ["Some of these results are doubtful; see the notes after them."], "band_gap_eV": {"HSE06": 5.77, "DD-r²SCAN": 6.95, "HISS": 6.62, "r²SCAN": 4.99}, "level_above_valence_band_eV": {"HSE06": 4.91, "DD-r²SCAN": 5.49, "HISS": 5.56, "r²SCAN": 4.24}, "distance_between_the_minima_u½Å": {"HSE06": 2.46, "DD-r²SCAN": 2.44, "HISS": 2.4, "r²SCAN": 2.51}, "longest_move_of_an_atom_Å": {"HSE06": 0.27, "DD-r²SCAN": 0.27, "HISS": 0.26, "r²SCAN": 0.28}, "part_of_each_relaxation_energy_from_ions_beyond_the_cell_eV": 0.21, "states": [{"charge": 0, "net_spin_μB": 0, "structure_in_HSE06": "One Sb lies between the sites, with 4 Si at 2.34 to 2.91 Å and 4 N at 2.83 to 2.88 Å. A 3-fold site of N is empty, 1.25 Å from the Sb.", "relaxation_energy_eV": {"HSE06": 1.68, "DD-r²SCAN": 1.8, "HISS": 1.81, "r²SCAN": 1.7}, "phonon_energy_meV": {"HSE06": 45, "DD-r²SCAN": 47, "HISS": 48, "r²SCAN": 45}, "Huang_Rhys_factor": {"HSE06": 34.0, "DD-r²SCAN": 35.0, "HISS": 35.0, "r²SCAN": 35.0}}, {"charge": -1, "net_spin_μB": 1, "structure_in_HSE06": "One Sb lies between the sites, with 4 Si at 2.36 to 2.95 Å and 4 N at 2.85 to 2.92 Å. A 3-fold site of N is empty, 1.25 Å from the Sb.", "relaxation_energy_eV": {"HSE06": 1.06, "DD-r²SCAN": 1.23, "HISS": 1.23, "r²SCAN": 1.0}, "phonon_energy_meV": {"HSE06": 47, "DD-r²SCAN": 50, "HISS": 50, "r²SCAN": 46}, "Huang_Rhys_factor": {"HSE06": 20.0, "DD-r²SCAN": 22.0, "HISS": 22.0, "r²SCAN": 19.0}}], "electron_capture": {"reaction": "Sb_N(0) + e⁻ → Sb_N(-1)", "centre": "neutral", "energy_released_eV": {"HSE06": 0.86, "DD-r²SCAN": 1.47, "HISS": 1.07, "r²SCAN": 0.75}, "barrier_rests_on_an_extended_curve_in": "HSE06, DD-r²SCAN, HISS and r²SCAN", "barrier_on_the_curves_eV": {"HSE06": 0.06, "DD-r²SCAN": 0.0, "HISS": 0.05, "r²SCAN": 0.09}, "Marcus's_barrier_eV": {"HSE06": 0.05, "DD-r²SCAN": 0.0, "HISS": 0.03, "r²SCAN": 0.07}, "emitted_light_eV": {"DD-r²SCAN": 0.24}, "absorbed_light_that_frees_the_carrier_eV": {"HSE06": 2.53, "DD-r²SCAN": 3.27, "HISS": 2.87, "r²SCAN": 2.45}, "doubts_on_the_cross_section": "A value over 6.0e-14 cm² passes what s-wave scattering allows at 300 K, so it only shows that the capture is very fast.", "direct_multiphonon_cross_section_at_300_K_cm²": {"HSE06": 1.2e-14, "DD-r²SCAN": 6.8e-14, "HISS": 1.6e-14, "r²SCAN": 5.1e-15}, "its_range_among_the_hybrids_in_decades": 0.8, "in_HSE06": {"coupling_eV_per_u½Å": 0.089, "coupling_taken_at": "Sb_N(-1)", "Sommerfeld_factor_at_300_K": 1.0, "coefficient_at_300_K_cm³_per_s": 1.6e-07, "cross_section_cm²": {"150 K": 1.2e-14, "450 K": 1.2e-14}, "its_activation_energy_near_300_K_eV": 0.0}}, "hole_capture": {"reaction": "Sb_N(-1) + h⁺ → Sb_N(0)", "centre": "attractive", "energy_released_eV": {"HSE06": 4.91, "DD-r²SCAN": 5.49, "HISS": 5.56, "r²SCAN": 4.24}, "barrier_rests_on_an_extended_curve_in": "HSE06, DD-r²SCAN, HISS and r²SCAN", "barrier_on_the_curves_eV": {"HSE06": "over 2.5", "DD-r²SCAN": "over 2.5", "HISS": "over 2.5"}, "Marcus's_barrier_eV": {"HSE06": 2.3, "DD-r²SCAN": "over 2.5", "HISS": "over 2.5", "r²SCAN": 1.55}, "emitted_light_eV": {"HSE06": 3.23, "DD-r²SCAN": 3.68, "HISS": 3.75, "r²SCAN": 2.54}, "its_width_at_0_K_eV": {"HSE06": 0.71, "DD-r²SCAN": 0.74, "HISS": 0.75, "r²SCAN": 0.7}, "absorbed_light_that_frees_the_carrier_eV": {"DD-r²SCAN": 6.72}, "doubts_on_the_cross_section": "An attractive centre often captures much faster through its hydrogen-like states.", "direct_multiphonon_cross_section_at_300_K_cm²": {"HSE06": "under 1e-24", "DD-r²SCAN": "under 1e-24", "HISS": "under 1e-24", "r²SCAN": "under 1e-24"}, "in_HSE06": {"coupling_eV_per_u½Å": 0.009, "coupling_taken_at": "Sb_N(-1)", "Sommerfeld_factor_at_300_K": 21.0}}, "agreement_between_methods": {"the_level_lies": {"in the gap's upper half": "HSE06, DD-r²SCAN, HISS and r²SCAN"}, "the_lower_barrier_on_the_curves_is": {"the electron's": "HSE06, DD-r²SCAN, HISS and r²SCAN"}, "the_electron's_capture_is": {"not inverted": "HSE06, HISS and r²SCAN", "inverted": "DD-r²SCAN"}, "the_hole's_capture_is": {"inverted": "HSE06, DD-r²SCAN, HISS and r²SCAN"}, "range_of_λ_among_the_hybrids_as_percent_of_its_mean": 10}, "atoms_in_HSE06": {"orbital_that_takes_the_carrier": "By Löwdin's projections at x = 0.5 and one k-point, which can make like atoms differ, it has 35% on Si3 (mostly p), 9% on N2 (mostly s), 9% on N1 (mostly s), 6% on Si7 (mostly p) and 6% on Si8 (mostly p), and 6% on the half of the atoms that is furthest from the defect.", "bonds_and_near_distances_that_change_most_Å_from_0_to_-1": ["Si3–N3 1.689 → 1.758", "Si6–N2 1.743 → 1.678", "Si5–N1 1.743 → 1.678", "Si3–N1 1.783 → 1.836", "N2–Si3 1.782 → 1.835", "Si7–N4 1.728 → 1.774"], "columns": "atom | place at x = 0, in Å from the defect's middle | move to x = 1, in Å | moments at x = 0 and 1, in μB | Bader charges likewise", "nearest_atoms": ["Sb1 | -0.40 -0.49 0.00 | -0.05 0.06 0.00 | 0.00 0.02 | -0.53 -0.55", "Si1 | 1.30 -0.05 -1.61 | -0.03 0.01 0.00 | 0.00 0.00 | 2.45 2.40", "Si2 | 1.30 -0.05 1.61 | -0.03 0.01 0.00 | 0.00 0.00 | 2.45 2.40", "Si3 | -1.66 1.48 0.00 | -0.26 -0.07 0.00 | 0.00 0.28 | 2.82 2.45", "N1 | -2.28 0.91 1.57 | 0.03 0.01 0.17 | 0.00 0.10 | -2.38 -2.42", "N2 | -2.28 0.92 -1.57 | 0.03 0.01 -0.17 | 0.00 0.10 | -2.38 -2.42", "Si4 | 1.55 -2.65 0.00 | -0.03 0.02 0.00 | 0.00 0.00 | 3.16 3.16", "N3 | -1.04 3.05 -0.01 | -0.06 -0.09 0.00 | 0.00 0.00 | -2.41 -2.40", "Si5 | -1.23 1.21 2.93 | 0.03 0.01 0.08 | 0.00 0.03 | 3.18 3.19", "Si6 | -1.23 1.22 -2.93 | 0.03 0.01 -0.08 | 0.00 0.03 | 3.18 3.19", "Si7 | -3.50 -0.31 -1.48 | 0.06 0.04 0.05 | 0.00 0.09 | 3.18 3.15", "Si8 | -3.51 -0.31 1.49 | 0.06 0.04 -0.04 | 0.00 0.09 | 3.18 3.15", "N4 | -3.38 -1.27 -2.91 | 0.00 0.00 0.02 | 0.00 0.00 | -2.39 -2.39"]}, "curves_in_HSE06": {"columns": "x | Q in u½Å | the cell's energy in eV above its own minimum, of Sb_N(0) | of Sb_N(-1). Brackets mark a point that the curve leaves out, as one charge's electrons are changing their state there or before it, and a dash one that wasn't obtained.", "points": ["-1.35 | -3.31 | 2.596 | (3.192)", "-0.98 | -2.42 | 1.397 | (2.094)", "-0.64 | -1.58 | 0.598 | (1.370)", "-0.31 | -0.76 | 0.139 | (0.963)", "0.00 | 0.00 | 0.000 | (0.850)", "0.25 | 0.61 | 0.092 | 0.695", "0.50 | 1.23 | 0.369 | 0.346", "0.75 | 1.84 | 0.831 | 0.093", "1.00 | 2.46 | 1.473 | 0.000", "1.31 | 3.23 | 2.510 | 0.160", "1.60 | 3.93 | 3.644 | 0.609", "1.90 | 4.68 | (4.903) | 1.398", "2.23 | 5.48 | (6.281) | 2.554"]}, "host_crystal": {"primitive_cell_Å": ["0.0000 0.0000 -2.9061", "3.8027 -6.5865 0.0000", "-7.6055 0.0000 0.0000"], "supercell_matrix": [[0, 2, 1], [0, 1, -1], [-4, -1, 0]], "nearest_image_Å": 13.2, "means_over_directions_in_r²SCAN": {"optical_permittivity": 4.02, "static_permittivity": 7.75, "mean_longitudinal_optical_phonon_meV": 130}, "masses_of_one_band_and_valley_in_HSE06": {"electron": {"density_of_states": 0.71, "harmonic_mean": 0.47}, "hole": {"density_of_states": 1.0, "harmonic_mean": 0.96}}}, "notes_on_the_results": {"notes_with_values_in_HSE06_unless_they_name_another_method": ["In Sb_N(0), Sb has left its site.", "In Sb_N(-1), Sb has left its site.", "Sb_N(-1) is never the lowest charge (a negative U), by at least 0.20 eV: 0 and -2 are equal at 4.71 eV from the valence band's edge.", "In HSE06, DD-r²SCAN, HISS and r²SCAN the carrier changes its orbital on the defect between the minima. The curves keep to one orbital, so barriers beyond that change are less sure."]}, "run_times": ["HSE06 relaxation and search for lower electronic states in our DFT code, 3 runs (168 atoms): 21 to 23 s each on one H200.", "HSE06 in our DFT code: both charges' relaxations, the points of both curves, and the searches for lower electronic states (168 atoms): 130 s on one H200.", "HSE06 relaxation of the perfect supercell, and band edges in the primitive cell, in our DFT code (168 atoms): 27 s on one H200.", "HSE06 electron–phonon couplings with the band edges in our DFT code (168 atoms): 61 s on one H200.", "DD-r²SCAN in our DFT code: both charges' relaxations, the points of both curves, and the searches for lower electronic states (168 atoms): 156 s on one H200.", "DD-r²SCAN relaxation of the perfect supercell, and band edges in the primitive cell, in our DFT code (168 atoms): 17 s on one H200.", "HISS in our DFT code: both charges' relaxations, the points of both curves, and the searches for lower electronic states (168 atoms): 179 s on one H200.", "HISS relaxation of the perfect supercell, and band edges in the primitive cell, in our DFT code (168 atoms): 37 s on one H200.", "r²SCAN in our DFT code: both charges' relaxations, the points of both curves, and the searches for lower electronic states (168 atoms): 413 s on 32 vCPUs (AMD EPYC).", "r²SCAN relaxation of the perfect supercell, and band edges in the primitive cell, in our DFT code (168 atoms): 12 s on 32 vCPUs (AMD EPYC)."]}